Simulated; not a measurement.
{"formula": "LiNbRhIn", "space_group": "F-43m", "property": "refractive index and optical absorption", "method": {"name": "r²SCAN by independent particles, moved to HSE06's gap, without excitons, local fields, phonons or spin–orbit coupling", "program": "dft", "known_error": "In our tests on 54 crystals with direct gaps over 1.2 eV, it missed the refractive index measured below the gap by 3% on average, while Abbe numbers were about a quarter too high, and absorption near the edge was often only half the measured."}, "notes": ["The onsets share the error of HSE06's gap. In our tests on 13 compounds of Ru, Rh or Os without moments, to which it gave under 2.3 eV, HSE06's gap was always wider than the measured one, by 0.35 eV on average.", "The remaining notes are on the crystal's structure and ground state.", "In an intermetallic compound, boride, carbide or silicide of a transition metal, the gap in r²SCAN can be too wide as well as too narrow."], "caution": "Some of these results are doubtful; see the notes after them.", "values": {"refractive_index_at_long_wavelengths": 4.77, "electronic_permittivity": 22.7, "refractive_index_at_589_nm": 7.17, "abbe_number": null, "onset_of_direct_absorption_at_1_per_μm_eV": 1.47, "onset_above_band_gap_eV": 0.37, "onset_of_direct_absorption_at_10_per_μm_eV": 1.73, "direct_absorption_at_589_nm_per_μm": 81, "efficiency_of_an_ideal_solar_cell_0.5_μm_thick_by_direct_absorption_percent": 22.0}, "structure": {"cell": {"a": 6.312}, "sites": [["Li", "4a", 0, 0, 0], ["Nb", "4c", 0.25, 0.25, 0.25], ["Rh", "4b", 0.5, 0.5, 0.5], ["In", "4d", 0.75, 0.75, 0.75]], "relaxed_in": "r²SCAN", "starting_structure": "a calculated one from the Open Quantum Materials Database"}, "ground_state": {"method": "r²SCAN", "program": "dft", "energy_above_hull_meV_per_atom": 0, "magnetic_order": "none"}, "notes_on_the_results": {"notes": ["Every transition is moved up by 0.29 eV, which makes the least direct gap 1.44 eV, as in HSE06. The band gap in HSE06 is 1.10 eV, and without phonons nothing is absorbed between the two.", "The transition across r²SCAN's least direct gap, at W, is weak: its Kane energy 2|p|²/m is 0.26 eV, as a mean over polarisations. The first transition at that point whose mean Kane energy is 1 eV or more lies 0.32 eV higher.", "Up to 8 eV, the mean ε₂, smoothed by 0.1 eV, has peaks of 55 at 2.2 eV and 19 at 4.1 eV.", "Light of 589 nm lies above the direct gap, so the index there is the real part of a complex one, which we haven't tested and which can change fast with the wavelength. The index doesn't rise from 656 nm to 486, where it is 7.41 and 4.39, so it has no Abbe number.", "Sunlight (AM1.5G) offers 44.2 mA/cm² above the band gap of 1.10 eV, of which a film 500 nm thick on a mirror, with no reflection at its front, absorbs 29.9 by direct transitions. With only the radiative loss of a perfect absorber with that gap, a film's efficiency would be 22.0%. With so indirect a gap a real film also absorbs with a phonon's help, as silicon does, and could be far more efficient."]}, "run_times": {"this_property": ["HSE06 single point with band energies (4 atoms, 6×6×6 k-mesh, bands at 2 k-points): 10 s on 16 vCPUs (Intel Xeon).", "r²SCAN single point with independent-particle optics (4 atoms, 8×8×8 k-mesh, 47 bands, k·p interpolation between the k-points): 13 s on 4 vCPUs (AMD EPYC).", "r²SCAN single point with independent-particle optics (4 atoms, 8×8×8 k-mesh, 1 k-point for the optics, 17 empty bands): 5 s on 4 vCPUs (AMD EPYC).", "Together these used 3.9 vCPU-minutes."]}}